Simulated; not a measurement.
{"formula": "Ti2Ta2In", "space_group": "I4/mmm", "property": "relaxed structure and formation energy", "method": {"name": "r²SCAN", "program": "dft", "known_error": "On alloys and other crystals with few anions or none in our tests, it missed measured formation enthalpies by 0.05 eV per atom and volumes by 1.5% on average. Its competing phases and elements may have used one too. Put on one zero, their energies agreed within 0.13 meV per atom in nine of ten, but about one magnetic run in fifty ended in another state."}, "notes": ["A learned potential took the relaxation's first steps, and DFT finished it. No distortion of lower symmetry was looked for, except any that an order of spins or orbitals brings, so the crystal may be unstable against one.", "The values with spin–orbit coupling rest on a further run, with no atom moved. All the others leave it out.", "The hull is built from a list of measured and predicted phases of these elements, in the same method. Most of those were relaxed by a learned potential and then loosely by DFT, which in a few left the potential's cell as it was.", "In our tests the cohesive energies of 22 transition metals missed by 0.4 eV per atom on average, and a compound carries its elements' errors in proportion.", "The states at the Fermi level are averaged over about 0.1 eV.", "The formation energy is relative to ω-Ti (lower in r²SCAN than its usual form), bcc Ta and tetragonal In.", "Our list of phases has no other structure of this formula, so none was compared."], "structure": {"cell": {"a": 3.328, "c": 16.447}, "sites": [["Ti", "4e", 0, 0, 0.3921], ["Ta", "4e", 0, 0, 0.202], ["In", "2a", 0, 0, 0]], "relaxed_in": "r²SCAN", "before_relaxation": {"source": "a calculated one from the Alexandria database", "space_group": "I4/mmm", "cell": {"a": 3.337, "c": 16.54}, "sites": [["Ti", "4e", 0, 0, 0.392], ["Ta", "4e", 0, 0, 0.2019], ["In", "2a", 0, 0, 0]]}}, "values": {"formation_energy_eV_per_atom": -0.151, "energy_above_hull_meV_per_atom": 0, "cohesive_energy_eV_per_atom": 5.69, "band_gap_eV": 0.0, "states_at_fermi_level_per_eV_per_atom": 0.91, "unenhanced_sommerfeld_coefficient_mJ_per_K2_per_mol_of_atoms": 2.14, "density_g_per_cm3": 10.44, "volume_Å3_per_atom": 18.21, "magnetic_order": "none", "formation_energy_with_spin_orbit_eV_per_atom": -0.153, "band_gap_with_spin_orbit_eV": 0.0, "states_at_fermi_level_with_spin_orbit_per_eV_per_atom": 0.94, "dimensions_of_bonding": 3, "is_polar": false, "nearest_neighbours_Å": {"Ti–Ta": 2.82, "Ti–In": 2.95}, "neighbours": {"Ti": "5 Ta (4 at 2.82 and 1 at 3.13 Å), 4 In at 2.95 Å and 4 Ti at 3.33 Å", "Ta": "5 Ti (4 at 2.82 and 1 at 3.13 Å), 8 Ta (4 at 2.83 and 4 at 3.33 Å) and 1 In at 3.32 Å", "In": "8 Ti at 2.95 Å, 2 Ta at 3.32 Å and 4 In at 3.33 Å"}, "lowest_mixture_of_other_formulas": [{"formula": "Ti2TaIn", "space_group": "P4/mmm", "share_of_atoms": 0.8, "formation_energy_eV_per_atom": -0.18, "structure_is_from": "OQMD"}, {"formula": "Ta", "space_group": "P-42_1m", "share_of_atoms": 0.2, "formation_energy_eV_per_atom": -0.01, "lies_below_the_elements_reference": true, "structure_is_from": "the Materials Project"}], "energy_above_that_mixture_meV_per_atom": -5}, "notes_on_the_results": {"notes": ["The relaxed crystal is itself among the listed phases, one from Alexandria.", "No lower state came from starting with parallel or opposed spins."]}, "run_times": {"relaxation_and_ground_state": ["The learned potential PET-MAD, first guess at the structure, which DFT may not use (5 atoms): 12 s on 4 vCPUs (AMD EPYC).", "r²SCAN single point, 16 runs: from 7 s (5 atoms, 512 k-points, light settings) to 40 s (10 atoms, 256 k-points, spin-polarised, light settings) on 4 vCPUs (AMD EPYC), summing to 4.8 min.", "r²SCAN relaxation (5 atoms, 512 k-points, 6 steps): 12 s on 4 vCPUs (AMD EPYC).", "r²SCAN single point with band energies (5 atoms, 576 k-points, bands at 218 k-points): 15 s on 4 vCPUs (AMD EPYC).", "r²SCAN single point with density of states (5 atoms, 243 k-points, 1,944-point k-mesh for the density of states): 14 s on 4 vCPUs (AMD EPYC).", "r²SCAN+SOC single point with density of states (5 atoms, 243 k-points, 1,944-point k-mesh for the density of states): 20 s on 16 vCPUs (AMD EPYC).", "Together these used 28 vCPU-minutes."]}}